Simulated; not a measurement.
{"formula": "Cs2Ge2Se5", "space_group": "C2/c", "property": "band gap", "method": {"name": "HSE06, without phonons or spin–orbit coupling, but for the values that name the coupling", "program": "dft", "known_error": "In our tests on 150 semiconductors to which it gave 1 to 4 eV, HSE06 missed the measured gap by 0.3 eV on average, and was up to about 1 eV too narrow in ionic ones."}, "notes": ["HSE06's band edges were sought on its k-mesh, at points where the ground state's bands lie at or near their edges, and where its own levels pointed to a narrower gap. So a place that symmetry doesn't fix is usually taken from those bands, and is only rough.", "Coordinates of k are in the reciprocal axes of the conventional cell."], "structure": {"cell": {"a": 16.296, "b": 16.477, "c": 9.784, "beta": 107.92}, "sites": [["Cs", "8f", 0.1342, 0.0703, 0.1366], ["Cs", "8f", 0.1528, 0.364, 0.3851], ["Ge", "8f", 0.0658, 0.2034, 0.6218], ["Ge", "8f", 0.108, 0.3701, 0.9046], ["Se", "4e", 0, 0.5451, 0.25], ["Se", "4e", 0, 0.8861, 0.25], ["Se", "8f", 0.0444, 0.2828, 0.0384], ["Se", "8f", 0.1157, 0.1282, 0.4705], ["Se", "8f", 0.177, 0.284, 0.7746], ["Se", "8f", 0.2105, 0.4442, 0.0642]], "relaxed_in": "r²SCAN+rVV10", "starting_structure": "a calculated one from the Open Quantum Materials Database"}, "values": {"band_gap_eV": 2.7, "gap_type": "indirect, but nearly direct", "valence_top_at": "near k = (0.09, 0, −0.43)", "conduction_bottom_at": "Γ", "least_direct_gap_eV": 2.71, "least_direct_gap_at": "Γ", "band_gap_with_spin_orbit_eV": 2.68}, "ground_state": {"method": "r²SCAN+rVV10", "program": "dft", "energy_above_hull_meV_per_atom": 0, "band_gap_eV": 2.1, "magnetic_order": "none"}, "notes_on_the_results": {"notes": ["At their nearest, the two edges' k-points lie 0.28 Å⁻¹ apart.", "The gap with spin–orbit coupling is HSE06's, less the 0.02 eV that the coupling takes from the gap in r²SCAN on this structure."]}, "run_times": {"this_property": ["HSE06 single point with band energies (36 atoms, 3 k-points, bands at 7 k-points): 2.5 min on 32 vCPUs (Intel Xeon).", "r²SCAN single point, 2 runs (36 atoms): 8 s (12 k-points) and 15 s (36 k-points) on 16 vCPUs (AMD EPYC).", "r²SCAN single point with band energies, 3 runs (36 atoms, 12 k-points): from 23 s (bands at 10 k-points) to 40 s (bands at 50 k-points) on 16 vCPUs (AMD EPYC), summing to 87 s.", "r²SCAN+SOC single point with band energies (36 atoms, 12 k-points, with a search for the band edges over many further k-points): 52 s on 16 vCPUs (AMD EPYC).", "Together these used 2.1 vCPU-hours.", "Of these, the runs added for a study of the band edges with spin–orbit coupling (methods run: r²SCAN, r²SCAN+SOC) used 43 vCPU-minutes.", "A calculation may also rest on runs that weren't added for it."]}}